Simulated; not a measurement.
{"formula": "Rb3Na2Cl3F2", "space_group": "I4/mmm", "property": "band gap", "method": {"name": "HSE06, without phonons or spin–orbit coupling, but for the values that name the coupling", "program": "dft"}, "notes": ["Coordinates of k are in the reciprocal axes of the conventional cell."], "values": {"band_gap_eV": 6.24, "gap_type": "direct", "valence_top_at": "Γ", "conduction_bottom_at": "Γ", "least_direct_gap_eV": 6.24, "band_gap_with_spin_orbit_eV": 6.19}, "structure": {"cell": {"a": 4.493, "c": 25.388}, "sites": [["Rb", "2a", 0, 0, 0], ["Rb", "4e", 0, 0, 0.3659], ["Na", "4e", 0, 0, 0.2316], ["Cl", "2b", 0, 0, 0.5], ["Cl", "4e", 0, 0, 0.1259], ["F", "4d", 0, 0.5, 0.25]], "relaxed_in": "r²SCAN+rVV10", "starting_structure": "a calculated one from the Alexandria database"}, "ground_state": {"method": "r²SCAN+rVV10", "program": "dft", "energy_above_hull_meV_per_atom": 84, "band_gap_eV": 5.42, "magnetic_order": "none"}, "notes_on_the_results": {"notes": ["The valence bands are as high at the zone-boundary point k = (0, 0, 1), to within 0.01 eV.", "The gap with spin–orbit coupling is HSE06's, less the 0.05 eV that the coupling takes from the gap in r²SCAN on this structure."], "on_the_method": {"known_error": "In our tests on 19 halides to which it gave over 6 eV, HSE06 was 2 eV narrower than the measured gap on average."}}, "run_times": {"this_property": ["HSE06 single point with band energies (10 atoms, 25 k-points, bands at 4 k-points): 10 s on 16 vCPUs (Intel Xeon).", "r²SCAN single point, 2 runs (10 atoms): 5 s (49 k-points) and 7 s (144 k-points) on 4 vCPUs (Intel Xeon).", "r²SCAN single point with band energies, 2 runs (10 atoms, 49 k-points): 6 s (bands at 12 k-points) and 11 s (bands at 49 k-points) on 4 vCPUs (Intel Xeon).", "r²SCAN+SOC single point with band energies (10 atoms, 49 k-points, with a search for the band edges over many further k-points): 11 s on 16 vCPUs (Intel Xeon).", "Together these used 7.5 vCPU-minutes.", "Of these, the runs added for a study of the band edges with spin–orbit coupling (methods run: r²SCAN, r²SCAN+SOC) used 4.9 vCPU-minutes.", "A calculation may also rest on runs that weren't added for it."]}}